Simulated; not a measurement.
{"formula": "TiMo7", "space_group": "R-3m", "property": "electric field gradients and quadrupole couplings", "method": {"name": "r²SCAN", "program": "dft", "known_error": "In our tests on 74 crystals, 83 quadrupole couplings of various elements lay typically 10% from the measured ones, and within 25% four times in five, though small ones can be far off."}, "notes": ["The gradients are for atoms at rest. Vzz is the tensor's principal value of largest size. A coupling is the size of eQVzz/h, for the isotope's tabulated quadrupole moment Q (Stone, IAEA, INDC(NDS)-0833, 2021). A site's number counts its element's sites in the structure's order."], "caution": "Some of these results are doubtful; see the notes after them.", "structure": {"cell": {"a": 8.897, "c": 10.933}, "sites": [["Ti", "6c", 0, 0, 0.127], ["Mo", "6c", 0, 0, 0.377], ["Mo", "18h", 0.1663, 0.8337, 0.4576], ["Mo", "18h", 0.1663, 0.8337, 0.7083]], "relaxed_in": "r²SCAN", "starting_structure": "a calculated one from the Alexandria database"}, "values": {"sites": {"Ti": {"Vzz_1e21_V_per_m2": 0.92, "asymmetry": 0.0, "Vzz_axis": "along c (along its bonds to Mo and Ti)", "isotope": "49Ti", "quadrupole_coupling_size_MHz": 5.52, "highest_NQR_line_MHz": 1.18}, "Mo1": {"Vzz_1e21_V_per_m2": 1.42, "asymmetry": 0.0, "isotope": "95Mo", "quadrupole_coupling_size_MHz": 0.756, "highest_NQR_line_MHz": 0.227}, "Mo2": {"Vzz_1e21_V_per_m2": 1.34, "asymmetry": 0.15, "isotope": "95Mo", "quadrupole_coupling_size_MHz": 0.714, "highest_NQR_line_MHz": 0.213}, "Mo3": {"Vzz_1e21_V_per_m2": -1.82, "asymmetry": 0.75, "isotope": "95Mo", "quadrupole_coupling_size_MHz": 0.971, "highest_NQR_line_MHz": 0.268}}}, "ground_state": {"method": "r²SCAN", "program": "dft", "energy_above_hull_meV_per_atom": 10, "magnetic_order": "none"}, "notes_on_the_results": {"notes": ["At Ti, a coarser mesh of k-points changes the gradient by 7%.", "At Mo1, Mo2 and Mo3, a coarser mesh of k-points may change the gradient by up to a quarter, or by 0.04 × 10²¹ V/m² where it is small."]}, "run_times": {"this_property": ["r²SCAN single point with electric field gradients, 2 runs (16 atoms): 14 s (500 k-points) and 26 s (686 k-points) on 16 vCPUs (Intel Xeon)."]}}